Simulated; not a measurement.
{"formula": "Sm7Rh3", "space_group": "P6_3mc", "property": "magnetic ground state among collinear orders", "method": {"name": "r²SCAN", "program": "our DFT code", "known_error": "On metals with no moment on V to Ni or in an f shell in our tests, it told rightly whether a magnet has a net moment or is an antiferromagnet in 4 of 7, gave moments to 7 of 18 that have no magnetic order, and made weak magnets' moments several times too large. Its competing phases and elements may have used any of our builds. Put on one zero, their energies agreed within 0.13 meV per atom in nine of ten, but about one magnetic run in fifty ended in another state."}, "notes": ["The moments are spins alone, and a site's is that within a sphere whose radius is about 0.4 of its atom's shortest bond.", "A label such as Sm1 counts that element's sites, in the structure's order.", "The polarisation is averaged over about 0.1 eV.", "Sm is calculated as trivalent, with its 4f electrons held in the core, so their moment and levels are left out. Its PAW file is pslibrary's, regenerated with an added f projector that was set by agreement with VASP."], "caution": "Some of these results are doubtful; see the notes after them.", "structure": {"cell": {"a": 9.952, "c": 6.308}, "sites": [["Sm", "2b", "1/3", "2/3", 0], ["Sm", "6c", 0.1244, 0.8756, 0.2149], ["Sm", "6c", 0.4597, 0.5403, 0.5271], ["Rh", "6c", 0.1892, 0.8108, 0.7798]], "relaxed_in": "r²SCAN", "starting_structure": "a calculated one from the Materials Project"}, "values": {"magnetic_order_without_4f_moments": "ferromagnetic", "kind_of_order_is_decided_in_this_method": false, "net_moment_without_4f_moments_μB_per_formula_unit": 0.43, "magnetisation_without_4f_moments_T": 0.019, "site_moments_without_4f_moments_μB": {"Sm1": 0.05}, "spin_polarisation_at_fermi_level_percent_without_4f_moments": 11}, "ground_state": {"method": "r²SCAN", "program": "our DFT code", "energy_above_hull_meV_per_atom": 3}, "notes_on_the_results": {"notes": ["Its only moments lie outside the 4f shells of Sm. The real crystal's order would be set by the 4f moments, which are left out.", "The magnetic order is undecided, since a rougher run with opposed spins, which are slight within the atomic spheres, ended near or below parallel spins and wasn't followed up. The values are for the lowest of the other states. DFT often gives a metal weak moments, outside its 4f shells, that the real one lacks, so this one's may not be real. In the real crystal, ordered 4f spins can induce such weak moments, and set their order.", "No state is clearly lower than this one, of those found from 11 collinear starts. One rougher run, whose opposed spins are slight within the atomic spheres, ended 0.1 meV per magnetic atom above parallel spins, and isn't counted among the other states. The atoms that count as magnetic here are 4/7 of the Sm."]}}